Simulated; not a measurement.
{"formula": "YSi2", "space_group": "I4_1/amd", "property": "surface energy and work function", "of": {"face": "(1 0 5)", "termination": "Si, with Y at 0.20 Å, Si at 0.41 Å and Si at 0.59 Å beneath it as cut"}, "method": {"name": "r²SCAN on a slab", "program": "dft", "known_error": "In our r²SCAN tests, work functions were 0.2 eV too low on average and up to 0.7 (37 faces of 16 crystals), and five elements' mean surface energies within 21% of measurement; compounds' are untested."}, "notes": ["The surface stress is rough: in our test on one face of a metal, it went from 0.8 to 1.9 N/m with the mesh and the thickness.", "The cut breaks 28.5 Y–Si (3.06 to 3.13 Å) and 6.1 Si–Si (2.34 to 2.38 Å) bonds per nm², for the two new faces together.", "The slab is bare and stoichiometric. A learned potential (PET-OMat) chose its cut and starting positions, from which r²SCAN relaxed it. A reconstruction may have been missed, and no other thickness was tried."], "caution": "The crystal's structure or ground state is in some doubt; see the notes after the results.", "structure": {"origin_choice": 2, "cell": {"a": 3.99, "c": 14.439}, "sites": [["Y", "4a", 0, 0.75, 0.125], ["Si", "8e", 0, 0.25, 0.2925]], "relaxed_in": "r²SCAN", "starting_structure": "a calculated one from the Materials Project", "slab": {"atoms": 30, "thickness_A": 11.7, "surface_cell": {"a": 3.99, "b": 12.47, "gamma": 99.2}}}, "values": {"surface_energy_J_per_m2": 0.56, "work_function_eV": 3.84, "tensile_surface_stress_averaged_over_directions_N_per_m": 1.4, "outer_atoms_move_out_from_slab_middle_A": {"Si": 0.03}}, "measured": ["Measured on YSi2 (phase not stated): work function 3.48 eV (thermionic emission).", "Measured on YSi2 (phase not stated): work function 3 eV.", "Measured on YSi2 (phase not stated): work function 3.2 eV (thermionic emission)."], "ground_state": {"method": "r²SCAN", "program": "dft", "energy_above_hull_meV_per_atom": 78, "magnetic_order": "none"}, "notes_on_the_results": {"notes": ["The remaining notes are on the crystal's structure and ground state.", "Learned potentials relaxed some other structures of this formula and put them higher, and DFT didn't calculate them, so one may still be lower."]}, "run_times": {"this_property": ["The learned potential PET-OMat, screening and relaxations of candidate slabs, 3 runs (at most 112 atoms): from 19 s (1 face) to 3.3 min (12 faces) on 16 vCPUs, summing to 4.0 min.", "r²SCAN relaxation in a fixed cell, 3 runs (cell with vacuum): from 29 s (12 atoms, 100 k-points, 4 steps) to 2.7 min (30 atoms, 40 k-points, 6 steps) on 16 vCPUs (AMD EPYC), summing to 4.3 min.", "r²SCAN single point, 3 runs (cell with vacuum): from 6 s (12 atoms, 196 k-points) to 67 s (30 atoms, 84 k-points) on 16 vCPUs (AMD EPYC), summing to 1.7 min.", "r²SCAN single point, 3 runs (6 atoms): from 15 s (1,764 k-points) to 32 s (1,960 k-points) on 4 vCPUs (AMD EPYC), summing to 78 s.", "Together these used 2.8 vCPU-hours.", "These runs were for 3 cuts of its faces together."]}}